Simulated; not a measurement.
{"formula": "NiTeO4", "space_group": "Imma", "property": "altermagnetism and spin splitting", "method": {"name": "r²SCAN+U (U = 2.4 eV on Ni)", "program": "dft", "known_error": "Its classing of a given order agreed with a second analysis for all 137 antiferromagnets in our tests, so it is as sure as the calculated order and structure."}, "notes": ["The values leave out spin–orbit coupling.", "The remaining notes are on the crystal's structure and ground state.", "In our tests on oxides of divalent Mn or Ni, the gap in r²SCAN with a U was mostly too narrow, by up to 1.8 eV.", "r²SCAN+U can choose the wrong magnetic order, or give one to a crystal that really has none."], "caution": "The crystal's structure or ground state is in some doubt; see the notes after the results.", "structure": {"cell": {"a": 6.013, "b": 6.079, "c": 8.602}, "sites": [["Ni", "4c", 0.25, 0.25, 0.25], ["Te", "4a", 0, 0, 0], ["O", "8h", 0, 0.0224, 0.2174], ["O", "8i", 0.2192, 0.25, 0.0024]], "relaxed_in": "r²SCAN+U (U = 2.4 eV on Ni)", "starting_structure": "a calculated one from the Alexandria database"}, "values": {"is_altermagnet": false, "largest_spin_moment_within_a_sphere_μB": 1.69, "best_other_order_less_best_altermagnet_meV_per_magnetic_atom": -11}, "ground_state": {"method": "r²SCAN+U", "program": "dft", "energy_above_hull_meV_per_atom": 169, "magnetic_order": "antiferromagnetic"}, "notes_on_the_results": {"notes": ["In the calculated order, spins are parallel out to 3.01 Å, and opposed in all of the Ni–Ni pairs at 5.27 Å and in none at 6.01 Å. The real crystal's pattern can be another.", "It isn't an altermagnet, since a translation takes one spin's atoms to the other's, which makes the two spins' bands the same at every k-point. Of the orders that were searched, the best altermagnet lies 11 meV per Ni higher. That compares the best order of each sort on the structure and k-points of the search's rougher runs, and so leaves out what each gains by relaxing.", "The remaining notes are on the crystal's structure and ground state.", "The crystal lies 169 meV per atom above another structure of this formula, one from the Materials Project in space group P2_1/c."]}}